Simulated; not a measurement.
{"formula": "Pd6Ag2S", "space_group": "Fm-3m", "property": "Bader charges", "method": {"name": "r²SCAN, with Bader's analysis of the density", "program": "our DFT code", "known_error": "In our tests on over 100 crystals, our DFT code's and VASP's mean charges of an element differed by 0.01 e in the median, and by about 0.3 e at most, in perchlorates, where our DFT code's match a calculation with all the electrons."}, "notes": ["A Bader charge is not an oxidation state: in a salt it's usually smaller, and in an alloy it also counts how the atoms share the space.", "Our own script averages the atoms' charges, and gives any maximum of the density on a bond between two like atoms of a non-metal or metalloid to those atoms.", "Electrons between the atoms, as in an electride, count as an atom's unless the density has a maximum there."], "values": {"mean_charges_e": {"Pd": -0.02, "Ag": 0.17, "S": -0.22}, "mean_basin_volumes_Å3": {"Pd": 16.4, "Ag": 17.1, "S": 11.7}}, "structure": {"cell": {"a": 8.327}, "sites": [["Pd", "24e", 0.2658, 0, 0], ["Ag", "8c", 0.25, 0.25, 0.25], ["S", "4a", 0, 0, 0]], "relaxed_in": "r²SCAN", "starting_structure": "a calculated one from the Alexandria database"}, "ground_state": {"method": "r²SCAN", "program": "our DFT code", "energy_above_hull_meV_per_atom": 0, "magnetic_order": "none"}, "run_times": {"this_property": ["Our DFT code, r²SCAN single point with Bader charges (9 atoms, 9×9×9 k-mesh): 15 s on 4 vCPUs (AMD EPYC)."]}}